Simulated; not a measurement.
{"formula": "MnP3O9", "space_group": "P-1", "property": "refractive index and optical absorption", "method": {"name": "r²SCAN+U by independent particles, moved to HSE06's gap, without excitons, local fields, phonons or spin–orbit coupling", "program": "dft", "known_error": "We have no test on magnets, and in our tests on 54 other crystals with direct gaps over 1.2 eV, it missed the refractive index measured below the gap by 3% on average."}, "notes": ["In a magnet one shift for all transitions is crude, and those within an ion's own shell, which colour many such crystals, are missing.", "The onsets share the error of HSE06's gap. In our tests on 44 magnetic insulators of 3d metals, HSE06 missed the measured gap, mostly an edge of absorption, by 0.7 eV on average, and was usually too wide.", "The remaining notes are on the crystal's structure and ground state.", "In our tests on oxides, the gap in r²SCAN with a U missed measured ones by 0.5 eV on average, and was about as often too wide as too narrow.", "r²SCAN+U can choose the wrong magnetic order, or give one to a crystal that really has none."], "caution": "The crystal's structure or ground state is in some doubt; see the notes after the results.", "values": {"refractive_index_at_long_wavelengths": 1.67, "electronic_permittivity": 2.78, "refractive_index_at_589_nm": 1.7, "refractive_index_at_589_nm_by_polarisation": {"at 30° from c": 1.64, "at 27° from a": 1.67, "at 41° from b": 1.77}, "birefringence_at_long_wavelengths": 0.113, "birefringence_at_589_nm": 0.136, "abbe_number": 31, "onset_of_direct_absorption_at_1_per_μm_eV": 3.45, "onset_above_band_gap_eV": 0.11, "onset_of_direct_absorption_at_10_per_μm_eV": 4.43, "direct_absorption_at_589_nm_per_μm": 0, "efficiency_of_an_ideal_solar_cell_0.5_μm_thick_by_direct_absorption_percent": 1.4}, "structure": {"cell": {"a": 6.936, "b": 7.1, "c": 6.87, "alpha": 85.65, "beta": 89.4, "gamma": 73.91}, "sites": [["Mn", "2i", 0.0867, 0.1371, 0.1551], ["P", "2i", 0.0193, 0.2272, 0.648], ["P", "2i", 0.2388, 0.4483, 0.8732], ["P", "2i", 0.3969, 0.7567, 0.3252], ["O", "2i", 0.0621, 0.0678, 0.8165], ["O", "2i", 0.0832, 0.1677, 0.4516], ["O", "2i", 0.1175, 0.3942, 0.7005], ["O", "2i", 0.1641, 0.6663, 0.8889], ["O", "2i", 0.2117, 0.6597, 0.3486], ["O", "2i", 0.2275, 0.3226, 0.0555], ["O", "2i", 0.3268, 0.9362, 0.1796], ["O", "2i", 0.4902, 0.7671, 0.5106], ["O", "2i", 0.4609, 0.4075, 0.8049]], "relaxed_in": "r²SCAN+U (U = 1.7 eV on Mn)", "starting_structure": "a calculated one from the Materials Project"}, "ground_state": {"method": "r²SCAN+U", "program": "dft", "energy_above_hull_meV_per_atom": 52, "magnetic_order": "antiferromagnetic"}, "notes_on_the_results": {"notes": ["Every transition is moved up by 1.50 eV, which makes the least direct gap 3.37 eV, as in HSE06. The band gap in HSE06 is 3.34 eV, and without phonons nothing is absorbed between the two.", "The transition across r²SCAN+U's least direct gap is forbidden or nearly so: its Kane energy 2|p|²/m is under 0.01 eV. No transition at that point up to 3.0 eV higher has a mean Kane energy of 1 eV.", "Some polarisation reaches 1 per μm at 3.39 eV, and at 3.69 eV all of them do, a spread of 0.30 eV. The first polarisation lies at 47° from b and the last at 52° from a, 73° apart.", "Up to 10 eV, the mean ε₂, smoothed by 0.1 eV, has peaks of 0.46 at 3.8 eV, 0.71 at 4.6 eV, 0.97 at 5.9 eV and 1.1 at 6.9 eV.", "The remaining notes are on the crystal's structure and ground state.", "The crystal lies 52 meV per atom above another structure of this formula, one from the Materials Project in space group Pccn."]}, "run_times": {"this_property": ["HSE06 single point with band energies (52 atoms, 12 k-points, bands at 6 k-points, spin-polarised): 81 s on 32 vCPUs (Intel Xeon).", "r²SCAN+U single point with independent-particle optics (52 atoms, 72 k-points, 36-point k-mesh for the optics, 332 bands, k·p interpolation between the k-points, spin-polarised): 5.5 min on 16 vCPUs (Intel Xeon).", "r²SCAN+U single point with independent-particle optics (52 atoms, 72 k-points, 1 k-point for the optics, 91 empty bands, spin-polarised): 3.4 min on 16 vCPUs (Intel Xeon).", "Together these used 3.1 vCPU-hours."]}}